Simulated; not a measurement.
{"formula": "Eu2MgIrO6", "space_group": "P2_1/c", "property": "magnetic moments under pressure", "method": {"name": "r²SCAN, from cells of slightly less and more volume with the shape and atoms relaxed, at 0 K", "program": "dft", "known_error": "In our tests of r²SCAN on three strongly magnetic metals, the net moment's fall with pressure was within 12% of the measured one in two of them, but three times too small in YFe₂, and in 29 crystals whose d ln m/d ln V was 1 or more, another meta-GGA found no magnetic order in half, and typically differed by a factor of two in the rest."}, "notes": ["The values leave out spin–orbit coupling.", "The remaining notes are on the crystal's structure and ground state.", "r²SCAN can make the volume of a compound of divalent Eu 5% too small. It also binds trivalent Eu too weakly, by about 0.6 eV for each Eu atom beyond its usual error, in our test against measurement.", "The magnetic orders were compared without spin–orbit coupling, which is strong on Ir, and can change which is lowest.", "r²SCAN can give a metal moments that are too large, or that the real one lacks, and can choose the wrong order."], "caution": "The crystal's structure or ground state is in some doubt; see the notes after the results.", "values": {"log_moment_slope_with_log_volume": 0.15, "hydrostatic_bulk_modulus_GPa": 162}, "structure": {"cell": {"a": 5.463, "b": 5.604, "c": 9.493, "beta": 125.15}, "sites": [["Eu", "4e", 0.2395, 0.049, 0.7491], ["Mg", "2a", 0, 0, 0], ["Ir", "2d", 0.5, 0, 0.5], ["O", "4e", 0.1605, 0.1965, 0.4563], ["O", "4e", 0.2604, 0.7055, 0.4549], ["O", "4e", 0.3402, 0.0242, 0.254]], "relaxed_in": "r²SCAN", "starting_structure": "a calculated one from the Materials Project"}, "ground_state": {"method": "r²SCAN", "program": "dft", "energy_above_hull_meV_per_atom": 0, "magnetic_order": "ferrimagnetic"}, "notes_on_the_results": {"notes": ["With 2% less and more volume (steps of 0.02 in ln V), and the shape and atoms relaxed, in the same magnetic order, the pressure changes by +3.40 and −3.10 GPa, which is a bulk modulus of 162 GPa. Each 1% of volume changes a by 0.30%, b by 0.39% and c by 0.31%, and the angles too.", "The integral of the spin density's size, which is 1.47 μB per atom, changes by −0.31% when squeezed and by +0.31% when stretched, so d ln m/d ln V is 0.15. The net moment doesn't change.", "The remaining notes are on the crystal's structure and ground state.", "Its Eu has a moment of about 6 μB, which marks it as trivalent, or nearly so. The real trivalent ion has no moment in its ground state, since its orbital moment, which is left out here, cancels its spin. r²SCAN also puts its one empty majority-spin 4f level at or just above the Fermi level, which closes any real gap or makes it far too narrow.", "r²SCAN puts europium's filled 4f states too high, which often closes a gap, and then makes its magnetic order unreliable. In that functional the crystal's electrons nearly fill whole bands, so the real one may well be a semiconductor."]}, "run_times": {"this_property": ["r²SCAN relaxation in a fixed cell, 7 runs (20 atoms, 378 k-points, spin-polarised): from 61 s (2 steps) to 3.4 min (6 steps) on 16 vCPUs (AMD EPYC), summing to 12 min."]}}